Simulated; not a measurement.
{"property": "core-level binding energies and their shifts (XPS)", "surface": "bare Mo(110)", "species": "Si2Cl6 (hexachlorodisilane), after a reaction on the surface. It is split into 2 × ClSi (bonded to the surface's Mo) and 4 × Cl (bonded to the surface's Mo). Within the adsorbate 1 Si–Si and 4 Si–Cl bonds opened.", "structure_from": "r²SCAN+rVV10 in our DFT code relaxed it, after a search with a learned potential. That search was for the whole adsorbate and met this product on the way, so other products may lie lower, and the barrier to it wasn't calculated. In that functional it lies at -9.18 eV from the clean slab and the free adsorbate.", "series": ["Core levels of the products of the adsorption of Si2Cl6 on the close-packed faces of bare metals, changing the metal", "Core levels of the products of the adsorption of Si2Cl6 on the metals, nitrides and oxides that meet in selective deposition, changing the surface"], "slab": "The slab was cut from the bulk crystal, with 4 atomic layers. The lowest 2 are held at the bulk's places. Here its cell has 64 Mo, 2 Si and 6 Cl in all, on 1.12 nm², which makes 0.89 of the added species per nm².", "definition": "A binding energy is the energy that takes one electron out of that atom's core shell, with the other electrons relaxed and the nuclei held, as in the main line of an X-ray photoelectron spectrum (XPS). It counts from the Fermi level. For a shift from a gas, the clean face's work function is added. A shift is this line less the other, so that a positive one is a higher binding energy. Its initial-state part is the change in the depth of the shell's Kohn–Sham level without a hole, and its final-state part is the rest, which is negative where the hole is better screened. Satellites, multiplets and vibrations are left out.", "method": "Plane-wave PAW DFT in VASP 6.6.1, in r²SCAN, RPBE and PBEsol, all on that one structure, with a cutoff of 450 eV, real-space projectors, Gaussian smearing of 0.15 eV, a Γ-centred 3×3 mesh, and the Coulomb kernel cut off across the vacuum. The PAW files are Mo_sv, Si_GW and Cl_GW. Each energy is the difference of two self-consistent total energies, with and without the hole (ΔSCF). The hole is spherical and has no spin, and the rest of the core is frozen. The runs have no spin. The electron goes to the Fermi level. Our own classical correction, for a charge and its mirror image with the calculated dipole, takes out the repulsion of the hole's periodic images. Charges are Bader's, from critic2, and count the hole's own. They're only a rough guide to a shift, since a hole makes its atom's basin swell, and the border between two atoms of one element moves easily. So a species' gain of Bader electrons overstates what the hole draws from the slab, most of all where its atom is bonded to the surface. A bond here is a distance within about 0.4 Å of the sum of two covalent radii.", "scale": "The calculation gives only differences, so each functional is made to match one measured line of each element, which no shift depends on: Si 2p3/2 at 107.1 eV in SiH4 gas (our estimate from the 107.3 eV that Ozaki et al., 2016 give for Si 2p, which we take for the doublet's centre); Cl 2p3/2 at 207.39 eV in HCl gas (as given by Beach, 1985); Mo 3d5/2 at 227.9 eV from the Fermi level in molybdenum (as given by the X-Ray Data Booklet).", "known_errors": "Our lab check was on faces of metals, clean and with atoms or small molecules. r²SCAN missed 19 measured shifts of the substrate's own top atoms by 0.07 eV on average, or 20% of their mean size (RPBE by 0.06 eV and PBEsol by 0.06 eV), and by 0.1 at most, and had the right sign in 15 of the 15 of 0.2 eV or more. It missed 34 binding energies by 0.20 eV on average, or 0.05% (RPBE by 0.26 eV and PBEsol by 0.27 eV), and by 0.7 at most. In a change of those from one species or surface to another it missed by 0.29 eV, or 23% of the changes' mean size. That met our own marks. It had no case like this one, with such a species on this sort of substrate, so these values' errors may be larger. On the molecules by which we chose the PAW files, r²SCAN's shifts differed on average from those of all-electron PySCF, whose whole core relaxes, by 0.18 eV for Si (7%; 6 molecules; 0.11 eV in the final-state part alone), 0.09 eV for Cl (3%; 7 molecules; 0.03 eV in the final-state part alone) and 0.17 eV for Mo (3%; 4 molecules; 0.04 eV in the final-state part alone). In tests on Al, Cu or Ru, a line moved by 0.02 eV on average and 0.07 at most with the holes twice as far apart, at the same coverage (6 holes, in PBEsol); by 0.01 eV on average and 0.02 at most with a finer k-mesh (6 holes, in PBEsol); by 0.04 eV on average and 0.14 at most with a cutoff of 600 eV and exact projectors (6 holes, in r²SCAN). At the top of a tall species the holes' distance moved one by 0.11 eV. No thicker slab of a metal was tested. No shift of a surface species from a free molecule was checked against measurements, and such a one also has the error of the face's vacuum level. The lines are for this coverage, and include the field of the species in the other cells. In three PBEsol tests outside metals, a quarter of the coverage moved a line by 0.14 to 0.37 eV, or 14 to 27% of the species' change to the vacuum level. A line also depends on its structure: bonds 0.02 Å shorter moved one molecule's Hf 4f by 0.22 eV.", "substrate": {"about": "Its own lines are of a hole in a supercell of 64 atoms of the bulk crystal, at the slab's calculated lattice. The scales' crystals have lattices of their own, so even a pure metal's line can differ a little from the one that sets its scale.", "binding_energy_eV": {"Mo 3d5/2": {"r²SCAN": 227.9, "RPBE": 227.9, "PBEsol": 227.9}}, "clean_face's_work_function_eV": {"r²SCAN": 4.63, "RPBE": 4.45, "PBEsol": 4.74}, "work_function_with_the_species_in_r²SCAN_eV": 4.83}, "lines": [{"line": "Si 2p3/2", "atom": "Si1", "which_is": "Si in ClSi, bonded to Cl, and to 4 Mo of the surface", "atoms_like_it_with_itself": 2, "bond_lengths_ang": {"Cl": [2.05], "surface Mo": [2.43, 2.43, 2.76, 2.79]}, "height_over_the_clean_face's_outermost_heavy_atom_ang": 1.8, "binding_energy_eV": {"r²SCAN": 99.4, "RPBE": 99.47, "PBEsol": 99.6}, "shifts": [{"from": "free Si2Cl6's Si bonded to 3 Cl and Si", "eV": {"r²SCAN": -5.15, "RPBE": -5.03, "PBEsol": -4.71}, "initial-state_part_in_r²SCAN_eV": -2.05, "final-state_part_in_r²SCAN_eV": -3.1}], "in_r²SCAN": {"bader_charge_without_and_with_the_hole_e": [0.47, -0.13], "species'_gain_of_bader_electrons_with_the_hole": 1.35, "range_of_the_like_atoms'_initial-state_shifts_from_this_one_eV": [0.0, 0.1], "correction_for_the_hole's_images_already_included_eV": 0.0}}, {"line": "Cl 2p3/2", "atom": "Cl2", "which_is": "Cl, bonded to 3 Mo of the surface", "atoms_like_it_with_itself": 4, "bond_lengths_ang": {"surface Mo": [2.42, 2.6, 2.62]}, "height_over_the_clean_face's_outermost_heavy_atom_ang": 2.0, "binding_energy_eV": {"r²SCAN": 199.24, "RPBE": 199.28, "PBEsol": 199.34}, "shifts": [{"from": "free Si2Cl6's Cl bonded to Si", "eV": {"r²SCAN": -2.58, "RPBE": -2.6, "PBEsol": -2.34}, "initial-state_part_in_r²SCAN_eV": 0.43, "final-state_part_in_r²SCAN_eV": -3.01}], "in_r²SCAN": {"bader_charge_without_and_with_the_hole_e": [-0.62, -0.1], "species'_gain_of_bader_electrons_with_the_hole": 0.63, "range_of_the_like_atoms'_initial-state_shifts_from_this_one_eV": [-0.14, 0.21], "correction_for_the_hole's_images_already_included_eV": 0.0}}, {"line": "Cl 2p3/2", "atom": "Cl3", "which_is": "Cl in ClSi, bonded to Si", "atoms_like_it_with_itself": 2, "bond_lengths_ang": {"Si": [2.05]}, "height_over_the_clean_face's_outermost_heavy_atom_ang": 3.9, "binding_energy_eV": {"r²SCAN": 199.0, "RPBE": 199.01, "PBEsol": 199.03}, "shifts": [{"from": "free Si2Cl6's Cl bonded to Si", "eV": {"r²SCAN": -2.83, "RPBE": -2.88, "PBEsol": -2.66}, "initial-state_part_in_r²SCAN_eV": -0.52, "final-state_part_in_r²SCAN_eV": -2.31}], "in_r²SCAN": {"bader_charge_without_and_with_the_hole_e": [-0.75, -0.08], "species'_gain_of_bader_electrons_with_the_hole": 0.94, "range_of_the_like_atoms'_initial-state_shifts_from_this_one_eV": [0.0, 0.11], "correction_for_the_hole's_images_already_included_eV": -0.05}}, {"line": "Mo 3d5/2", "atom": "Mo4", "which_is": "surface Mo bonded to 10 Mo, and to Cl and Si of the species", "atoms_like_it_with_itself": 5, "bond_lengths_ang": {"Mo": "2.65 to 3.23", "species Cl": [2.54], "species Si": [2.81]}, "height_over_the_clean_face's_outermost_heavy_atom_ang": 0.1, "binding_energy_eV": {"r²SCAN": 227.85, "RPBE": 227.84, "PBEsol": 227.85}, "shifts": [{"from": "the substrate's own line", "eV": {"r²SCAN": -0.05, "RPBE": -0.06, "PBEsol": -0.05}, "initial-state_part_in_r²SCAN_eV": 0.05, "final-state_part_in_r²SCAN_eV": -0.1}], "in_r²SCAN": {"bader_charge_without_and_with_the_hole_e": [0.27, -0.18], "range_of_the_like_atoms'_initial-state_shifts_from_this_one_eV": [-0.06, 0.07], "correction_for_the_hole's_images_already_included_eV": 0.0}}, {"line": "Mo 3d5/2", "atom": "Mo5", "which_is": "surface Mo bonded to 10 Mo, and to 2 Si of the species", "atoms_like_it_with_itself": 1, "bond_lengths_ang": {"Mo": "2.65 to 3.20", "species Si": [2.39, 2.43]}, "height_over_the_clean_face's_outermost_heavy_atom_ang": 0.0, "binding_energy_eV": {"r²SCAN": 227.61, "RPBE": 227.61, "PBEsol": 227.59}, "shifts": [{"from": "the substrate's own line", "eV": {"r²SCAN": -0.28, "RPBE": -0.29, "PBEsol": -0.3}, "initial-state_part_in_r²SCAN_eV": -0.33, "final-state_part_in_r²SCAN_eV": 0.05}], "in_r²SCAN": {"bader_charge_without_and_with_the_hole_e": [-0.01, -0.54], "correction_for_the_hole's_images_already_included_eV": 0.0}}, {"line": "Mo 3d5/2", "atom": "Mo6", "which_is": "surface Mo bonded to 10 Mo, and to Cl of the species", "atoms_like_it_with_itself": 7, "bond_lengths_ang": {"Mo": "2.64 to 3.17", "species Cl": [2.57]}, "height_over_the_clean_face's_outermost_heavy_atom_ang": 0.0, "binding_energy_eV": {"r²SCAN": 227.73, "RPBE": 227.72, "PBEsol": 227.73}, "shifts": [{"from": "the substrate's own line", "eV": {"r²SCAN": -0.16, "RPBE": -0.18, "PBEsol": -0.17}, "initial-state_part_in_r²SCAN_eV": -0.02, "final-state_part_in_r²SCAN_eV": -0.14}], "in_r²SCAN": {"bader_charge_without_and_with_the_hole_e": [0.16, -0.26], "range_of_the_like_atoms'_initial-state_shifts_from_this_one_eV": [-0.05, 0.04], "correction_for_the_hole's_images_already_included_eV": 0.0}}, {"line": "Mo 3d5/2", "atom": "Mo7", "which_is": "surface Mo bonded to 10 Mo, and to Si of the species", "atoms_like_it_with_itself": 1, "bond_lengths_ang": {"Mo": "2.60 to 3.17", "species Si": [2.43]}, "height_over_the_clean_face's_outermost_heavy_atom_ang": -0.1, "binding_energy_eV": {"r²SCAN": 227.59, "RPBE": 227.58, "PBEsol": 227.57}, "shifts": [{"from": "the substrate's own line", "eV": {"r²SCAN": -0.31, "RPBE": -0.31, "PBEsol": -0.32}, "initial-state_part_in_r²SCAN_eV": -0.28, "final-state_part_in_r²SCAN_eV": -0.03}], "in_r²SCAN": {"bader_charge_without_and_with_the_hole_e": [0.04, -0.45], "correction_for_the_hole's_images_already_included_eV": 0.0}}], "agreement_of_the_functionals": {"shifts_whose_sign_they_agree_on": 6, "shifts_whose_sign_they_disagree_on": 0, "other_shifts_within_0.1_eV_of_zero_in_one_or_more": 1, "their_mean_span": "0.14 eV, or 9% of the shifts' mean size"}, "clean_face's_top_atoms'_binding_energies_in_r²SCAN_eV": ["Mo bonded to 10 Mo, 0.0 Å deep: 227.71", "Mo bonded to 14 Mo, 2.1 Å deep: 228.03"], "structure": {"about": "In Å, with z along the outward normal. The atoms with lines are numbered, and the rest of the species and the slab's nearest atoms follow.", "cell_ang": [[10.891, 0.0, 0.0], [-3.63, 10.268, 0.0], [0.0, 0.0, 21.0]], "atoms": ["Si1 0.00 0.00 0.00", "Cl2 1.62 -3.15 0.17", "Cl3 0.05 0.16 2.05", "Mo4 -3.63 -1.35 -1.73", "Mo5 -0.98 -1.27 -1.82", "Mo6 -0.05 3.78 -1.78", "Mo7 0.95 1.25 -1.86", "Si -1.80 -2.55 0.03", "Cl -1.59 3.16 0.19", "Cl -5.01 -0.35 0.14", "Cl -4.30 -4.89 0.09", "Cl -2.00 -2.68 2.07", "Mo 2.75 -3.92 -1.83", "Mo -2.78 -3.92 -1.74", "Mo -2.83 3.86 -1.80", "Mo -4.57 -6.48 -1.82", "Mo -5.56 -3.84 -1.80", "Mo -6.37 -1.31 -1.78", "Mo -4.56 1.24 -1.79", "Mo 3.55 1.29 -1.81", "Mo -0.09 -3.87 -1.66", "Mo 1.78 -1.28 -1.67", "Mo -0.94 2.54 -3.93", "Mo 1.80 2.55 -4.00", "Mo -0.02 -0.02 -3.99", "Mo -1.78 1.30 -1.71", "Mo -4.57 -2.61 -3.92", "Mo -1.85 -2.62 -3.99", "Mo 0.89 5.10 -3.96", "Mo -2.77 -0.04 -3.95", "Mo 2.71 -0.03 -3.95", "Mo 0.87 -2.60 -3.92", "Mo -1.86 5.11 -3.93", "Mo -5.47 -0.04 -3.94", "Mo -5.40 3.76 -1.81"]}, "run_times": ["the ground state of a slab in VASP, in PBEsol and then RPBE and then r²SCAN (72 atoms): 2,751 s on 16 vCPUs (AMD EPYC).", "a core hole of a slab in VASP, in PBEsol and then RPBE and then r²SCAN, 7 runs (72 atoms): 2,321 to 3,928 s each on 16 vCPUs (AMD EPYC, Intel Xeon)."]}